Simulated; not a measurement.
{"formula": "BaSi7P10", "space_group": "P1", "property": "point defect", "of": {"defect": "P vacancy", "site": ["P", "1a", 0.5436, 0.1678, 0.9136]}, "method": {"name": "HSE06 supercell at one k-point, with the atoms held where r²SCAN left them after a search in PBEsol, and corrected for its size", "program": "VASP 6.6.1, with our DFT code for the band gap and the permittivities, and pydefect 0.10.1 for the correction", "known_error": "Seven anion vacancies' levels were 0.5 eV from measured ones on average."}, "caution": "Some of these results are doubtful; see the notes after them.", "values": {"host_band_gap_eV": 1.38, "stable_charges": [1, 0, -1], "transition_levels": [{"charges": "+1/0", "above_valence_band_eV": 0.78, "below_conduction_band_eV": 0.6}, {"charges": "0/-1", "above_valence_band_eV": 1.13, "below_conduction_band_eV": 0.25}]}, "structure": {"cell": {"a": 6.218, "b": 8.157, "c": 8.203, "alpha": 106.8, "beta": 98.75, "gamma": 105.32}, "sites": [["Ba", "1a", -0.002, 0.0011, 0.0004], ["Si", "1a", 0.0407, 0.825, 0.4482], ["Si", "1a", 0.2354, 0.586, 0.0878], ["Si", "1a", 0.4145, 0.2986, 0.7394], ["Si", "1a", 0.4861, 0.6427, 0.5236], ["Si", "1a", 0.5692, 0.0114, 0.3634], ["Si", "1a", 0.6651, 0.3833, 0.1722], ["Si", "1a", 0.9463, 0.4645, 0.6196], ["P", "1a", 0.1008, 0.3566, 0.8182], ["P", "1a", 0.2087, 0.7265, 0.6459], ["P", "1a", 0.2784, 0.092, 0.4575], ["P", "1a", 0.3527, 0.4327, 0.2535], ["P", "1a", 0.4493, 0.8453, 0.0837], ["P", "1a", 0.5436, 0.1678, 0.9136], ["P", "1a", 0.6659, 0.554, 0.7262], ["P", "1a", 0.7554, 0.9069, 0.5576], ["P", "1a", 0.8352, 0.255, 0.3486], ["P", "1a", 0.9178, 0.6393, 0.1659]], "relaxed_in": "r²SCAN", "starting_structure": "a calculated one from the Open Quantum Materials Database"}, "ground_state": {"method": "r²SCAN", "program": "our DFT code", "energy_above_hull_meV_per_atom": 0, "magnetic_order": "none"}, "notes_on_the_results": {"notes": ["Charges from +3 to −1 were calculated, in a supercell of 54 atoms whose images lie 9.6 Å apart. There, at one mean-value k-point, away from Γ, VASP relaxed 14 defect structures with PBEsol, and then, with r²SCAN, the best at each charge that the defect held. A relaxation stops, often at its first step in the second functional, once it is predicted to gain under 4 meV more in the first or 8 meV in the second, and that gain is counted. One that runs out of steps may have up to 50 meV left. The size correction (after Kumagai and Oba) uses a static permittivity of 13.2 to 14.4 by axis. Of two sites it is on the one that is lowest at a charge of +3, by 0.57 eV in PBEsol. Its other charges were started only there, and on another site its levels may differ. Of the ten sites that P has, only three were calculated.", "VASP then ran HSE06 on three of the defect's structures and on the perfect cell, with the atoms held. Those are the states that were stable in r²SCAN or might become so, and the hybrid hasn't tested any other charge. The valence-band top is the perfect cell's highest level, moved by r²SCAN's step from its k-point to the true top, and the gap of 1.4 eV is HSE06's by our DFT code.", "As the Fermi level rises through the gap, the defect's charge goes from +1 to 0, then −1. (+1/0) lies 0.78 eV above the valence-band top and 0.60 eV below the conduction-band bottom. (0/−1) lies 1.13 eV above the valence-band top and 0.25 eV below the conduction-band bottom.", "Counting from the valence-band top, the study from r²SCAN's energies, in the same gap, has (+1/0) at 0.74 eV; (0/−1) at 1.14 eV.", "At a charge of +1, its 2 nearest Si (at first 2.19 Å away) move about 0.15 Å inwards. At a charge of 0, with one unpaired electron and 56% of the atoms' spin on two Si, its 2 nearest Si (at first 2.19 Å away) move about 0.2 Å inwards. At a charge of −1, its 2 nearest Si (at first 2.19 Å away) move by 0.1 to 0.4 Å inwards.", "It didn't settle on every site, so a lower one may have been missed.", "The remaining notes are on the crystal's structure and ground state.", "At its size, the gap in r²SCAN is typically 20 to 40% too narrow, by our tests, and can be under half the real one."]}, "run_times": {"this_property": ["Our DFT code, r²SCAN single point (18 atoms, 36 k-points): 16 s on 4 vCPUs (AMD EPYC).", "Our DFT code, HSE06 single point with band energies (18 atoms, 45 k-points, bands at 5 k-points): 11 min on 32 vCPUs (AMD EPYC).", "Our DFT code, r²SCAN single point with band energies (18 atoms, 60 k-points, bands at 4 k-points): 9 s on 16 vCPUs (AMD EPYC).", "Our DFT code, r²SCAN DFPT Γ-point phonons, permittivity and Born charges with their ground state (18 atoms, 80 k-points, further k-points of its own for the field's response): 3.5 min on 16 vCPUs (AMD EPYC).", "pydefect, finite-size charge corrections, 15 runs: 2 to 3 s each on 4 vCPUs, summing to 33 s.", "Its runs, timed or not, include those on the perfect crystal, and the semilocal search for the defect's structures."]}}